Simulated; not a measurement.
{"formula": "CdScNpO6", "space_group": "P-31c", "property": "orbital make-up of the electronic states", "method": {"name": "r²SCAN, with Löwdin's projections of the states", "program": "our DFT code", "known_error": "In our tests on 61 crystals, our DFT code and VASP agreed within 0.05 eV on a centre and 1 point on a share nine times in ten, but another choice of orbitals often changes a share by 10 to 60% of itself, and typically moves a centre by 0.1 eV, or by 0.3 for an early metal's d and 0.7 for a metal's p."}, "notes": ["Our DFT code projects the states on free atoms' orbitals, made orthogonal by Löwdin's method, and our own script averages over energy, so counts and shares are approximate.", "A shell's centre is the mean energy of the middle 80% of its filled states, over all its element's atoms, and its marks are the means around their 10% and 90% points. Its count includes its share of the bonds, so a formally empty shell has one too.", "What a shell has below the lowest energy that is counted, as in the 2s bands of N, O and F, is left out, so its count can be short.", "In our tests against measurement (in arXiv:1505.05245 and arXiv:2007.11150), r²SCAN put the d states of Zn and Cd 1.6 to 3.2 eV too high.", "Energies are from the valence-band top, and states are counted down to −12 eV, or −17 for Cd 4d. A shell may have gaps between its marks, so its centre is a mean and needn't be a level. Weight in a distant band can pull a mark far out, and the centre too.", "In reality the 5f states of Np are much changed by spin–orbit coupling and by correlation, which are left out, so their figures are only a rough guide.", "The shares of the highest filled and the lowest empty state are means over any states that are degenerate with them. Those within 0.3 eV can differ, since a flatter band nearby can outweigh that state.", "The rest of the states lies in shells that aren't named, such as most elements' outer s, or in no orbital, as between the atoms. Most metals' empty p shells aren't projected on, so their neighbours' counts and shares take in part of that weight.", "The d shells of Sc and Np are wide enough to take in part of the neighbours' states, so their weight in the filled states can be too high.", "The remaining notes are on the crystal's structure and ground state.", "Where empty 5f levels set the gap, that in r²SCAN can be far narrower than a hybrid functional's, and we haven't tested it against measurement.", "With spin–orbit coupling a gap in r²SCAN is usually too narrow, so it needn't be nearer the real one than the gap without."], "structure": {"cell": {"a": 5.508, "c": 9.25}, "sites": [["Cd", "2b", 0, 0, 0], ["Sc", "2c", "1/3", "2/3", 0.25], ["Np", "2d", "2/3", "1/3", 0.25], ["O", "12i", 0.0123, 0.3635, 0.6374]], "relaxed_in": "r²SCAN", "starting_structure": "a calculated one from the Alexandria database"}, "values": {"filled_shells": {"Cd 4d": {"electrons_per_atom": 9.9, "centre_eV": -6.31, "lower_mark_eV": -6.5, "upper_mark_eV": -5.1}, "Sc 3d": {"electrons_per_atom": 1.1, "centre_eV": -2.42, "lower_mark_eV": -4.1, "upper_mark_eV": -0.7}, "Np 6d": {"electrons_per_atom": 1.7, "centre_eV": -3.44, "lower_mark_eV": -4.6, "upper_mark_eV": -2.1}, "Np 5f": {"electrons_per_atom": 3.5, "centre_eV": -2.02, "lower_mark_eV": -3.3, "upper_mark_eV": -0.7}, "O 2p": {"electrons_per_atom": 4.7, "centre_eV": -2.2, "lower_mark_eV": -4.0, "upper_mark_eV": -0.6}}, "shares_within_0.3_eV_of_the_valence_band_top_percent": {"O 2p": 82, "Np 5f": 7, "Cd 4d": 3, "Sc 3d": 2, "the rest": 6}, "shares_within_0.3_eV_of_the_conduction_band_bottom_percent": {"Np 5f": 96, "O 2p": 3}, "shares_of_the_highest_filled_state_percent": {"O 2p": 78, "Np 5f": 8, "Cd 4d": 3, "Sc 3d": 2, "the rest": 8}, "shares_of_the_lowest_empty_state_percent": {"Np 5f": 99, "O 2p": 1}}, "ground_state": {"method": "r²SCAN", "program": "our DFT code", "energy_above_hull_meV_per_atom": 77, "magnetic_order": "none"}, "run_times": {"this_property": ["Our DFT code, r²SCAN single point with density of states (18 atoms, 108 k-points, 864-point k-mesh for the density of states): 24 s on 16 vCPUs (Intel Xeon)."]}}